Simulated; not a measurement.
{"formula": "LaAu4Ge2", "space_group": "P4_2/mnm", "property": "plasma frequency and Fermi velocity", "method": {"name": "r²SCAN", "program": "The DFT code and BoltzTraP2 26.3.1", "known_error": "In our tests on 28 metals, its plasma frequencies missed the measured ones by 13% in the median and were mostly too high, most of all in the magnets Fe and FeSn, at 1.7 and 2.6 times the measured."}, "notes": ["BoltzTraP2 interpolated the bands from 1260 irreducible k-points. The sums over the Fermi surface are at 300 K, without spin–orbit coupling. The plasma frequency is Drude's, unscreened. All electrons are taken to have one mean free path λ, which isn't calculated. Correlations that make electrons heavier are left out."], "caution": "The crystal's structure or ground state is in some doubt; see the notes after the results.", "structure": {"cell": {"a": 8.121, "c": 4.245}, "sites": [["La", "2a", 0, 0, 0], ["Au", "8i", 0.1746, 0.5737, 0], ["Ge", "4f", 0.2755, 0.2755, 0]], "relaxed_in": "r²SCAN", "starting_structure": "a calculated one from the Alexandria database"}, "values": {"plasma_frequency_eV": 3.79, "rms_fermi_velocity_1e5_m_per_s": 5.46, "resistivity_times_mean_free_path_1e-16_ohm_m2": 20.0, "lowest_plasma_frequency_eV": 3.58, "highest_plasma_frequency_eV": 4.19, "resistivity_times_mean_free_path_along_best_axis_1e-16_ohm_m2": 16.3, "resistivity_times_mean_free_path_along_worst_axis_1e-16_ohm_m2": 22.6}, "ground_state": {"method": "r²SCAN", "program": "dft", "energy_above_hull_meV_per_atom": 61, "magnetic_order": "none"}, "notes_on_the_results": {"notes": ["The plasma frequency is 3.58 eV in the ab plane and 4.19 along c, with a root mean square of 3.79. On their own k-mesh, these sums have 0.37 states per eV and atom at the Fermi level.", "The resistivity times λ is 22.6 × 10⁻¹⁶ Ω m² in the ab plane and 16.3 along c, with a harmonic mean of 20.0.", "The remaining notes are on the crystal's structure and ground state.", "Another structure of this formula, one from Alexandria in space group Cmmm, lies 47 meV per atom below the crystal."]}, "run_times": {"this_property": ["r²SCAN single point with band energies, 10 runs (14 atoms, 160 k-points): from 16 s (bands at 90 k-points) to 59 s (bands at 320 k-points) on 16 vCPUs (Intel Xeon), summing to 6.3 min.", "BoltzTraP2, band interpolation and Boltzmann transport, 5 runs (14 atoms, 8 bands): from 3 s (40 irreducible k-points) to 14 s (1,260 irreducible k-points) on 4 vCPUs (AMD EPYC), summing to 36 s.", "Together these used 1.7 vCPU-hours."]}}